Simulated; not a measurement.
{"formula": "TaCrNi", "space_group": "Amm2", "property": "orbital make-up of the electronic states", "method": {"name": "r²SCAN, with Löwdin's projections of the states", "program": "our DFT code", "known_error": "In our tests on 61 crystals, our DFT code and VASP agreed within 0.05 eV on a centre and 1 point on a share nine times in ten, but another choice of orbitals often changes a share by 10 to 60% of itself, and typically moves a centre by 0.1 eV, or by 0.3 for an early metal's d and 0.7 for a metal's p."}, "notes": ["Our DFT code projects the states on free atoms' orbitals, made orthogonal by Löwdin's method, and our own script averages over energy, so counts and shares are approximate.", "A shell's centre is the mean energy of the middle 80% of its filled states, over all its element's atoms, and its marks are the means around their 10% and 90% points. Its count includes its share of the bonds, so a formally empty shell has one too.", "Energies are from the Fermi level, and states are counted down to −12 eV, or −17 for Ta 5d and Cr 3d. A shell may have gaps between its marks, so its centre is a mean and needn't be a level. Weight in a distant band can pull a mark far out, and the centre too.", "Densities of states are of both spins, and are converged to about 5%, except beside narrow peaks and in dips. Those at the Fermi level are averaged over about 0.1 eV, so beside a steep edge they take in its tail.", "The rest of the states lies in shells that aren't named, such as most elements' outer s, or in no orbital, as between the atoms. Most metals' empty p shells aren't projected on, so their neighbours' counts and shares take in part of that weight.", "These states are calculated without spin–orbit coupling, which would split Ta 5d.", "The remaining notes are on the crystal's structure and ground state.", "r²SCAN puts the magnetic metals Cr, Fe and Co too low in energy beside many of their compounds, so one that has been made can seem unstable, most of all where that element is among its competing phases.", "r²SCAN can give a metal moments that are too large, or that the real one lacks, and can choose the wrong order."], "caution": "The crystal's structure or ground state is in some doubt; see the notes after the results.", "values": {"filled_shells": {"Ta 5d": {"electrons_per_atom": 4.0, "centre_eV": -2.41, "lower_mark_eV": -4.7, "upper_mark_eV": -0.4}, "Cr 3d": {"electrons_per_atom": 5.1, "centre_eV": -2.17, "lower_mark_eV": -4.3, "upper_mark_eV": -0.5}, "Ni 3d": {"electrons_per_atom": 8.7, "centre_eV": -2.56, "lower_mark_eV": -4.1, "upper_mark_eV": -0.9}}, "states_at_the_fermi_level_per_eV_per_atom": 0.92, "mean_states_per_eV_per_atom_in_ranges_from_the_fermi_level": {"−1.5 to 0 eV": 1.15, "−0.3 to 0 eV": 0.96, "0 to 0.3 eV": 0.74, "0 to 1.5 eV": 0.93}, "shares_at_the_fermi_level_percent": {"Ta 5d": 35, "Cr 3d": 29, "Ni 3d": 25, "the rest": 11}, "states_at_the_fermi_level_per_eV_per_atom_of_its_element": {"Ta 5d": 0.95, "Cr 3d": 0.8, "Ni 3d": 0.7}}, "structure": {"cell": {"a": 7.929, "b": 4.808, "c": 8.445}, "sites": [["Ta", "4c", 0.1882, 0, 0], ["Ta", "4c", 0.3159, 0, 0.3305], ["Cr", "4c", 0.2559, 0, 0.6644], ["Cr", "4d", 0, 0.2438, 0.2515], ["Ni", "2a", 0, 0, 0.4982], ["Ni", "2b", 0.5, 0, 0.8343], ["Ni", "4e", 0.5, 0.2452, 0.0797]], "relaxed_in": "r²SCAN", "starting_structure": "a calculated one from the Materials Project"}, "ground_state": {"method": "r²SCAN", "program": "our DFT code", "energy_above_hull_meV_per_atom": 116, "magnetic_order": "ferrimagnetic", "kind_of_order_is_decided_in_this_method": false}, "notes_on_the_results": {"notes": ["Within 1.5 eV of the Fermi level the density of states, per eV and atom and averaged over about 0.1 eV, is highest (1.54) at −1.30 eV. Within 1.5 eV of the Fermi level it is lowest (0.70) at +0.15 eV.", "The remaining notes are on the crystal's structure and ground state.", "The magnetic order is undecided, since the lowest states are too close to rank with confidence.", "In its magnetic order, a distortion shifts atoms by up to 0.06 Å, which is averaged out in the structure that is given."]}, "run_times": {"this_property": ["Our DFT code, r²SCAN single point with density of states (12 atoms, 405 k-points, 2,304-point k-mesh for the density of states, spin-polarised): 4.5 min on 16 vCPUs (AMD EPYC)."]}}